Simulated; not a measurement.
{"formula": "Tl6MnCl8", "space_group": "Fm-3m", "property": "electric field gradients and quadrupole couplings", "method": {"name": "r²SCAN+U+rVV10 (U = 1.7 eV on Mn)", "program": "dft", "known_error": "In our tests on 74 crystals, none a known magnet or with a U, 83 quadrupole couplings lay typically 10% from the measured ones, but small ones can be far off, and in four salts with nearly degenerate d orbitals Fe's Mössbauer splittings were mostly 1.6 to 3 times too large."}, "notes": ["The gradients are for atoms at rest. Vzz is the tensor's principal value of largest size. A coupling is the size of eQVzz/h, for the isotope's tabulated quadrupole moment Q (Stone, IAEA, INDC(NDS)-0833, 2021). A site's number counts its element's sites in the structure's order.", "Spin–orbit coupling is left out, which can move the gradients at and beside Tl. In our tests it moved some heavy elements' by next to nothing, and Bi's in Bi₂Se₃ by over half.", "We haven't compared a gradient at Tl with measurement, so the known error doesn't cover it.", "The gradients are those of the magnetic state, whose order, uneven filling of the orbitals or slight distortion can give a site a gradient or an asymmetry that the structure's symmetry forbids. Where it makes a site's atoms differ, the largest is given. An NQR line leaves out the hyperfine field of that order, which would split it.", "The remaining notes are on the crystal's structure and ground state.", "In our tests on five chlorides and bromides, the gap in r²SCAN with a U was up to 1.5 eV too narrow.", "With spin–orbit coupling a gap in r²SCAN+U+rVV10 is usually too narrow, so it needn't be nearer the real one than the gap without.", "r²SCAN+U+rVV10 can choose the wrong magnetic order, or give one to a crystal that really has none."], "caution": "The crystal's structure or ground state is in some doubt; see the notes after the results.", "values": {"sites": {"Tl": {"Vzz_1e21_V_per_m2": 7.8, "asymmetry": 0.43}, "Mn": {"Vzz_1e21_V_per_m2": 0.0}, "Cl1": {"Vzz_1e21_V_per_m2": 0.0}, "Cl2": {"Vzz_1e21_V_per_m2": 2.86, "asymmetry": 0.0, "Vzz_axis": "along ⟨100⟩ (towards a neighbouring Mn)", "isotope": "35Cl", "quadrupole_coupling_size_MHz": 5.64, "highest_NQR_line_MHz": 2.82}}}, "structure": {"cell": {"a": 12.555}, "sites": [["Tl", "24d", 0, 0.25, 0.25], ["Mn", "4a", 0, 0, 0], ["Cl", "8c", 0.25, 0.25, 0.25], ["Cl", "24e", 0.2053, 0, 0]], "relaxed_in": "r²SCAN+U+rVV10 (U = 1.7 eV on Mn)", "starting_structure": "a calculated one, made by putting other elements into a structure from the Materials Project or the Crystallography Open Database and relaxing it with the learned potential PET-OMat"}, "ground_state": {"method": "r²SCAN+U+rVV10", "program": "dft", "energy_above_hull_meV_per_atom": 55, "magnetic_order": "ferromagnetic", "kind_of_order_is_decided_in_this_method": false}, "notes_on_the_results": {"notes": ["By Löwdin's projections, Cl2's p orbital along the axis of Vzz holds 1.85 electrons, and the two across it 1.83 each on average. These counts move charge from anions to cations, so they compare only between sites with like neighbours, and to about 0.03 electron. In our tests an imbalance of under 0.2 electron followed the gradient poorly.", "The remaining notes are on the crystal's structure and ground state.", "The magnetic order is undecided, since the lowest states are too close to rank with confidence. The spins lie 8.9 Å or more apart and hardly couple, so they would be paramagnetic at all but the lowest temperatures.", "The gap depends on the order: in r²SCAN+U+rVV10 and on the same k-points, another state, with opposed spins and no net moment, has a gap that is 0.07 eV wider."]}, "run_times": {"this_property": ["r²SCAN+U+rVV10 single point with electric field gradients (15 atoms, 108 k-points, spin-polarised): 27 s on 16 vCPUs (Intel Xeon).", "r²SCAN+U+rVV10 single point (15 atoms, 108 k-points, spin-polarised): 14 s on 16 vCPUs (AMD EPYC).", "Together these used 11 vCPU-minutes."]}}